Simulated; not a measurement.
{"fragment": "HCOO", "formula": "CHO2", "covered_by": "C6H6*, 2 in the cell, or 1.2 a nm²", "abbreviations": {"C6H6": "benzene, C6H6"}, "face": "Mo(321)", "about": "Part of a network of reactions for the thermal atomic layer deposition of Mo on itself. The slab was cut from the crystal at rev-vdW-DF2's lattice (a = 3.149 Å), and is 8.2 Å thick, with its lowest 45% of atoms held. It has narrow (110) terraces, between close-packed steps. In rev-vdW-DF2's tests of this slab with Cl, CO and an adatom, a finer k-mesh than the energies' moved an energy of adsorption by up to 0.02 eV (0.9%), a wider cell (where the site was the same) by 0.010 eV (0.5%), and more held layers by 0.007 eV (0.4%), where the percentages are of those energies' mean size.", "method": "Plane-wave PAW DFT in our DFT code. rev-vdW-DF2 made the structures and vibrations, from starts that learned potentials proposed, and r²SCAN+rVV10, optB88-vdW and RPBE are single points on those structures. optB88-vdW is close kin to rev-vdW-DF2, so their agreement shows little. RPBE has no dispersion, so it binds large fragments too weakly, to the slab and to each other. A star marks what is adsorbed. Energies are electronic, with no zero-point energy unless they say so. PET-MAD ran with D3 dispersion. The slab is Mo99, with its lowest 45 atoms held, in a cell of 1.67 nm² by 25 Å, with a dipole correction. Its k-mesh is 2×2 shifted for structures and 2×2 shifted for energies, which are extrapolated from a Gaussian smearing of 0.2 eV. Each energy had a search for lower electronic states. rev-vdW-DF2's also tested for a magnet, and the other methods have spin only where it found one. In a bond or a structure the slab's atoms are marked (s) and the layer's (l), and z is from the slab's highest atom under the layer alone. Atoms count as bonded within 1.22 times the sum of their covalent radii plus 0.1 Å, and hollows of different stacking aren't told apart. Wavenumbers are with the slab held still, so by the reduced mass the stretch of a bond to one of its atoms is too low, by up to about half where that atom is much the lighter. The layer is held still too, so the stretch of a heavy atom's bond to one of its light atoms can be several times too low. The layer's copies are spectators, and whatever the equation names is added to them. Every structure has that same count, which stay whole on the slab but are arranged anew, and its energy is taken against the layer alone, as its own search arranged it, which needn't be the lowest way. What is added can squeeze the spectators into the rest of a small cell, which can cost more than on a wide face at this coverage. Only a metal atom that is added, bare or in a complex, may bond to spectators, and not if one of its ligands is their like. Any other bond to one counts as another species, and so as another step. Whether such a layer would form, or last at a process's temperature, isn't tested here.", "the_layer_alone_in_rev-vdW-DF2": {"copies_by_their_bonds": {"C to 1 Mo (×2); C to 2 Mo (×4)": 2}}, "known_errors": ["Against 9 binding energies of H, O and small molecules on Ru, Rh and Ir, derived from measurements, the mean absolute error was 0.33 eV (29% of the mean size) in rev-vdW-DF2, 0.49 (43%) in r²SCAN+rVV10, 0.33 (29%) in optB88-vdW and 0.29 (25%) in RPBE. In rev-vdW-DF2, all of them were too strong. RPBE's error is mostly that of NH₃ and two alkanes, which it binds too weakly or not at all. In rev-vdW-DF2, 7 differences between them of over 0.2 eV (0.61 on average) were 25% off, and 100% had the right sign. So rev-vdW-DF2 missed our pass mark (0.2 eV and 25%, with differences under 50% off and 85% right in sign). Trends between faces are barely tested. No measured case had a halogen, a precursor or a large ligand, or was on Mo or a compound.", "That check is of clean faces. Among spectators only two values were checked, water's binding among O on Ru and CO's barrier to burning among O on Rh (with 0.44 of a layer, against the measured 0.5), and the mean absolute error was 0.18 eV (20% of the mean size) in rev-vdW-DF2, 0.33 (37%) in r²SCAN+rVV10, 0.18 (21%) in optB88-vdW and 0.27 (30%) in RPBE. These are too few for a pass.", "A lower arrangement may exist. A fragment that is no step's reactant has seldom had such a start.", "Of 161 random states and tops on covered faces, a search twice as long from another seed found one lower by over 0.1 eV for 29 (18%), by 1.12 eV at most, and only a higher one for 25. It found one for 1 of the 2 that had none.", "In 14 random cases with no spin in the narrower cells, VASP's r²SCAN+rVV10 gave the saddles' heights over their two ends within 0.008 eV of this program's on average (1.0% of their mean size), and 0.04 eV at worst."], "search": "The learned potential PET-MAD relaxed 65 starts, and then 32 changes to the lowest. Another learned potential relaxed the lowest again. DFT relaxed 4 of the proposed structures.", "reaction": "2 H2O(g) + CH4(g) → HCOO* + 3.5 H2(g)", "its_energy_eV": {"covered": {"rev-vdW-DF2": -0.47, "r²SCAN+rVV10": -0.39, "optB88-vdW": -0.67, "RPBE": 0.38, "range": "1.05 eV, 220% of their mean size (0.28 eV without RPBE)", "signs": "differ, but only by RPBE's"}, "clean": {"rev-vdW-DF2": -0.43, "r²SCAN+rVV10": -0.39, "optB88-vdW": -0.59, "RPBE": 0.28}}, "rise_from_the_clean_face_eV": {"rev-vdW-DF2": -0.04, "r²SCAN+rVV10": 0.0, "optB88-vdW": -0.08, "RPBE": 0.11, "range": "0.19 eV, of values near zero (0.08 eV without RPBE)", "signs": "differ, but only by RPBE's"}, "in_rev-vdW-DF2": {"bonded": "O to 1 Mo (×2)", "bonded_on_the_clean_face": "O to 1 Mo (×2)", "bonds_to_the_slab_Å": {"O1–Mo(s)": [2.11], "O4–Mo(s)": [2.13]}, "own_bonds_Å": {"O1–C2": 1.27, "C2–H3": 1.1, "C2–O4": 1.27}, "bader_charge_e": -0.73, "bader_charges_e": {"O1": -1.18, "C2": 1.57, "H3": 0.07, "O4": -1.18}, "work_function_eV": {"the_layer_alone": 3.82, "with_it": 3.71}, "wavenumbers_cm-1": "68 122 135 263 311 322 725 954 1295 1326 1490 2959", "to_the_nearest_spectators_Å": ["O4–H(l) 2.56", "C2–H(l) 2.78"], "structure_Å": "O1 0.00 0.00 2.05; C2 -1.01 -0.50 2.63; H3 -1.12 -0.32 3.72; O4 -1.91 -1.19 2.06; Mo(s) 0.51 -0.19 0.01; Mo(s) -1.90 -1.57 -0.04; H(l) -3.94 -2.61 2.70; H(l) -2.66 1.43 1.52"}, "notes": ["Some of the clean face's values are from a cell of another width."], "run_times": ["a search for a fragment's layers with the learned potential PET-MAD (207 atoms): 6,317 s on 16 vCPUs (AMD EPYC).", "anneals by molecular dynamics, and relaxations with a learned potential, and not DFT (123 atoms): 147 s on one shared H100.", "relaxations with a learned potential, and not DFT, 2 runs (123 to 127 atoms): 2 s each on one shared H100.", "rev-vdW-DF2 relaxation of a slab in our DFT code, 8 runs (123 to 127 atoms): 201 to 451 s each on 16 vCPUs (AMD EPYC, Intel Xeon).", "rev-vdW-DF2 single point on a slab in our DFT code, with a search for lower electronic states, 5 runs (123 to 127 atoms): 87 to 1,873 s each on 16 vCPUs (AMD EPYC, Intel Xeon).", "a search for a fragment's poses with the learned potential PET-MAD (103 atoms): 453 s on 16 vCPUs (AMD EPYC).", "a search for a fragment's poses among spectators with the learned potential PET-MAD (127 atoms): 825 s on 16 vCPUs (Intel Xeon).", "r²SCAN+rVV10 single point on a slab in our DFT code, with a search for lower electronic states, 2 runs (123 to 127 atoms): 259 to 324 s each on 16 vCPUs (AMD EPYC, Intel Xeon).", "optB88-vdW single point on a slab in our DFT code, with a search for lower electronic states, 2 runs (123 to 127 atoms): 66 to 144 s each on 16 vCPUs (AMD EPYC, Intel Xeon).", "RPBE single point on a slab in our DFT code, with a search for lower electronic states, 2 runs (123 to 127 atoms): 43 to 136 s each on 16 vCPUs (AMD EPYC, Intel Xeon).", "rev-vdW-DF2 force constants of an adsorbate by finite differences in our DFT code (127 atoms): 1,858 s on 16 vCPUs (Intel Xeon)."]}